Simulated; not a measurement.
{"formula": "K2AgP", "space_group": "Cmcm", "property": "phonon spectrum", "method": {"name": "harmonic phonons by finite displacements in r²SCAN+rVV10", "program": "The DFT code for the forces and phonopy 4.13 for the interpolation, with our own scripts for the force constants and sums", "known_error": "In our tests of r²SCAN on insulators without moments, the highest optical frequency at Γ, without any longitudinal shift, was typically 1.3% from the measured one (91 crystals) and the entropy at 298 K 1.2% (62), with nine in ten within about 6 and 4%, but one soft polar mode was 30% too low."}, "notes": ["The force constants are from frozen waves at 6 distinct wavevectors, on a superlattice that is at least 11 Å across.", "The LO–TO splitting is from Born charges and ε∞ found by perturbation theory with r²SCAN.", "The optical frequencies at Γ are without the shift of the longitudinal modes.", "The sums over the modes are given whether or not the crystal survives to each temperature, and leave out anharmonicity and thermal expansion.", "An instability between the calculated wavevectors could be missed, as could a weak one to a uniform strain.", "The Debye temperature is that of a Debye spectrum with the same mean frequency, and can lie far from the usual one, which rests on the sound waves.", "The dispersion's lines are in the reciprocal axes of the conventional cell, and run from Γ up to the wave that doubles the primitive cell. A point with * is interpolated, which is least sure for the lowest branches, and can make a real mode imaginary. At ζ = 0 the longitudinal modes have their shift for that direction.", "Wavevectors q are in the reciprocal axes of the conventional cell.", "The remaining notes are on the crystal's structure and ground state.", "The gap in r²SCAN+rVV10 is typically 20 to 30% too narrow, by our tests."], "structure": {"cell": {"a": 9.729, "b": 7.679, "c": 5.873}, "sites": [["K", "8g", 0.1704, 0.3605, 0.25], ["Ag", "4a", 0, 0, 0], ["P", "4c", 0, 0.7458, 0.25]], "relaxed_in": "r²SCAN+rVV10", "starting_structure": "a measured one from the Crystallography Open Database"}, "values": {"has_imaginary_modes": false, "highest_frequency_cm-1": 328, "optical_frequencies_at_gamma_cm-1": [72, 82, 83, 90, 90, 95, 99, 104, 104, 110, 116, 121, 137, 137, 152, 162, 182, 230, 252, 294, 301], "highest_longitudinal_frequency_at_gamma_cm-1": 328, "frequencies_at_zone_boundary_cm-1": {"q = (1, 0, 0)": [43, 45, 59, 62, 70, 70, 78, 90, 91, 102, 106, 112, 116, 123, 128, 130, 142, 158, 167, 185, 229, 254, 298, 300], "q = (0, 0, 1/2)": [46, 46, 67, 67, 70, 70, 91, 91, 93, 93, 101, 101, 118, 118, 126, 126, 145, 145, 173, 173, 254, 254, 300, 300], "q = (1/2, 1/2, 0)": [49, 52, 68, 70, 75, 76, 82, 91, 92, 100, 105, 109, 112, 121, 124, 128, 134, 136, 179, 189, 227, 256, 296, 317], "q = (1/2, 1/2, 1/2)": [62, 62, 67, 67, 74, 74, 83, 83, 93, 93, 98, 98, 116, 116, 125, 125, 140, 140, 181, 181, 248, 248, 296, 296], "q = (1, 0, 1/2)": [66, 66, 75, 75, 76, 76, 82, 82, 93, 93, 94, 94, 114, 114, 136, 136, 151, 151, 169, 169, 246, 246, 299, 299]}, "dispersion_cm-1": {"(ζ, 0, 0)": {"ζ = 0": [0, 0, 0, 72, 82, 83, 90, 94, 95, 99, 104, 104, 110, 116, 126, 137, 137, 152, 162, 216, 230, 252, 294, 301], "ζ = 1/4*": [13, 13, 35, 71, 80, 88, 90, 97, 98, 98, 100, 102, 112, 118, 127, 127, 136, 147, 166, 215, 230, 253, 294, 301], "ζ = 1/2*": [26, 27, 58, 71, 74, 85, 90, 97, 98, 99, 102, 108, 110, 118, 123, 130, 134, 138, 168, 209, 230, 253, 296, 300], "ζ = 3/4*": [37, 39, 66, 67, 69, 70, 83, 90, 93, 101, 105, 115, 116, 121, 128, 131, 133, 151, 164, 197, 229, 254, 297, 300], "ζ = 1": [43, 45, 59, 62, 70, 70, 78, 90, 91, 102, 106, 112, 116, 123, 128, 130, 142, 158, 167, 185, 229, 254, 298, 300]}, "(0, ζ, 0)": {"ζ = 0": [0, 0, 0, 72, 82, 83, 90, 90, 95, 99, 104, 110, 110, 121, 132, 137, 141, 152, 162, 182, 230, 252, 294, 328], "ζ = 1/4*": [7, 29, 42, 71, 80, 81, 84, 85, 91, 101, 110, 112, 114, 120, 127, 135, 140, 154, 164, 182, 228, 254, 295, 326], "ζ = 1/2*": [28, 49, 67, 69, 73, 73, 78, 81, 92, 102, 107, 116, 116, 121, 124, 129, 142, 156, 168, 181, 227, 256, 295, 320], "ζ = 3/4*": [48, 48, 56, 64, 70, 71, 78, 88, 91, 97, 112, 115, 117, 118, 127, 127, 142, 162, 163, 183, 228, 255, 294, 310], "ζ = 1": [43, 45, 59, 62, 70, 70, 78, 90, 91, 102, 106, 112, 116, 123, 128, 130, 142, 158, 167, 185, 229, 254, 298, 300]}, "(0, 0, ζ)": {"ζ = 0": [0, 0, 0, 72, 82, 86, 90, 95, 99, 101, 104, 104, 110, 116, 121, 137, 137, 152, 162, 182, 230, 279, 294, 301], "ζ = 1/8*": [12, 20, 26, 69, 83, 85, 86, 93, 97, 101, 103, 104, 114, 114, 123, 135, 139, 152, 163, 182, 232, 276, 295, 301], "ζ = 1/4*": [23, 38, 51, 64, 77, 83, 83, 86, 97, 101, 102, 106, 109, 120, 125, 132, 141, 150, 166, 180, 237, 271, 297, 301], "ζ = 3/8*": [35, 54, 56, 71, 73, 75, 78, 89, 96, 101, 101, 102, 110, 124, 126, 126, 143, 148, 170, 177, 245, 263, 298, 300], "ζ = 1/2": [46, 46, 67, 67, 70, 70, 91, 91, 93, 93, 101, 101, 118, 118, 126, 126, 145, 145, 173, 173, 254, 254, 300, 300]}}, "density_of_states": {"bin_width_cm-1": 20, "percent_of_modes": [0, 2, 6, 16, 19, 13, 14, 4, 5, 3, 0, 3, 5, 1, 5, 3, 0]}, "mean_frequency_cm-1": 132, "mean_frequency_by_element_cm-1": {"K": 109, "Ag": 97, "P": 213}, "debye_temperature_of_the_mean_frequency_K": 253, "widest_gap_cm-1": 12, "branch_groups": [{"branches": 20, "range_cm-1": [0, 216], "kinetic_energy_percent": {"K": 60, "Ag": 27, "P": 13}}, {"branches": 2, "range_cm-1": [227, 279], "kinetic_energy_percent": {"P": 85, "Ag": 14}}, {"branches": 2, "range_cm-1": [291, 328], "kinetic_energy_percent": {"P": 84, "Ag": 15}}], "zero_point_energy_meV_per_atom": 24.5, "vibrational_free_energy_meV_per_atom": {"50 K": 24, "100 K": 18, "200 K": -7, "298 K": -44, "600 K": -199, "1000 K": -465}, "vibrational_entropy_J_per_K_mol_atoms": {"50 K": 6.1, "100 K": 16.4, "200 K": 30.9, "298 K": 40.2, "600 K": 57.3, "1000 K": 69.9}, "isochoric_heat_capacity_J_per_K_mol_atoms": {"50 K": 10.9, "100 K": 18.4, "200 K": 22.8, "298 K": 23.9, "600 K": 24.7, "1000 K": 24.8}, "isochoric_specific_heat_at_298_K_J_per_g_K": 0.441, "mean_on_site_force_constant_N_per_m": {"K": 30, "Ag": 86, "P": 94}, "rms_displacement_along_one_axis_at_298_K_Å": {"K": 0.156, "Ag": 0.129, "P": 0.127}, "rms_displacement_along_one_axis_at_0_K_Å": {"K": 0.067, "Ag": 0.046, "P": 0.058}, "rms_displacement_by_axis_at_298_K_Å": {"K": {"a": 0.157, "b": 0.153, "c": 0.159}, "Ag": {"a": 0.151, "b": 0.119, "c": 0.116}, "P": {"a": 0.148, "b": 0.109, "c": 0.121}}}, "ground_state": {"method": "r²SCAN+rVV10", "program": "dft", "energy_above_hull_meV_per_atom": 0, "magnetic_order": "none"}, "notes_on_the_results": {"notes": ["The zone's boundary is listed only where a wave doubles the cell. The softest mode there has 75% of its kinetic energy on Ag and 15% on P, and moves the atoms mostly along c. Ag moves furthest."]}, "run_times": {"this_property": ["r²SCAN+rVV10 single point (8 atoms, 128 k-points): 15 s on 4 vCPUs (AMD EPYC).", "r²SCAN+rVV10 single point, 38 runs: from 10 s (8 atoms, 128 k-points) to 20 s (16 atoms, 64 k-points) on 16 vCPUs (AMD EPYC), summing to 10 min.", "r²SCAN DFPT permittivity and Born charges with their ground state (8 atoms, 72 k-points, further k-points of its own for the field's response): 33 s on 16 vCPUs (AMD EPYC).", "phonopy, phonon spectrum and thermal properties from given force constants (8 atoms): 2 s on 4 vCPUs (Intel Xeon).", "phonopy, phonon density of states from given force constants (8 atoms): 2 s on 4 vCPUs (Intel Xeon).", "phonopy, phonon dispersion from given force constants (8 atoms): 2 s on 4 vCPUs (Intel Xeon).", "Together these used 2.8 vCPU-hours."]}}